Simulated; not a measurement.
{"material": "amorphous Al₄₈Li₃₅Si₁₇ oxide", "family": "silicate glasses and oxynitrides", "design": {"base": "Al", "second": "Li", "second_percent": 35, "third": "Si", "third_percent": 17, "fourth": null, "fourth_percent": 0, "nitrogen": 0}, "nominal_atomic_percent": {"Al": 21.48, "Li": 15.66, "O": 55.26, "Si": 7.61}, "method": "One cell of this glass, which learned potentials quenched from the melt and DFT then relaxed. One cell's values scatter about the glass's. Springs kept the hot anions from pairing. So fast a quench leaves more disorder than a real glass has, and the composition may really crystallise or unmix. VASP then calculated the cells in r²SCAN+rVV10 at one k-point, without spin. A cell counts as relaxed if no force is over 0.15 eV/Å. A learned potential proposes how the ions follow a strain or a field, and directions in which it slides are pinned. That can leave one cell's modulus a fifth too high. The moduli are Voigt's averages, an upper bound. Neighbours are counted within 1.32 times the cation's usual distance to its three nearest anions, and their means are over the cations. The mean bond length averages each kind of bond's median. The formation energy is from the elements' crystals and molecules, whose runs had their own cutoff and k-meshes, with no correction. The electrons' responses are plain r²SCAN's. The spectrum is of independent electrons on a finer mesh, with the empty bands raised by HSE06's shift. Tauc's line is fitted where α is 30,000 to 200,000 per cm, and no gap is given where it ends well below the cells' lowest transitions. The index is at 633 nm, from ε∞ in a finite field, with that spectrum's dispersion.", "check_against_measurements": {"summary": "Against measurements on dense films and bulk glasses of oxides and oxynitrides, this method's mean error, and its root-mean-square error in a change, were: density 1% low and 5% (45 cases); Young's modulus 18% low and 21% (29 cases); index 1% high and 3% (34 cases); dielectric constant κ 3% low and 37% (76 cases); Tauc gap 13% low and 23% (31 cases, and 1 with no value). Over amorphous materials of all sorts, they were 1% high and 2% for 50 bond lengths, and 1% high and 13% for 53 coordination numbers. No formation energy or thermal conductivity was compared.", "properties": {"density": {"bar": "met", "least_change_taken_as_resolved": "12%"}, "Young's modulus": {"bar": "missed, with an error in a change of 21% (23% among films), against a bar of 11% and 64% for predicting no change", "least_change_taken_as_resolved": "26%"}, "refractive index": {"bar": "missed, with an error in a change of 4.1% among films, against a bar of 3.5% and 19% for predicting no change", "least_change_taken_as_resolved": "7%"}, "dielectric constant κ": {"bar": "missed, with an error in a change of 37% (45% among films), against a bar of 15% and 90% for predicting no change", "least_change_taken_as_resolved": "57%"}, "Tauc gap": {"bar": "missed, with an error in a change of 23%, against a bar of 9% and 39% for predicting no change", "least_change_taken_as_resolved": "26%"}, "mean bond length": {"bar": "missed, with an error in a change of 2.7% among films, against a bar of 2% and 22% for predicting no change", "least_change_taken_as_resolved": "4%"}, "mean coordination number": {"bar": "missed, with an error in a change of 13% (15% among films), against a bar of 10% and 69% for predicting no change", "least_change_taken_as_resolved": "17%"}}}, "atoms_in_the_cell": {"Al": 22, "Li": 16, "O": 57, "Si": 8}, "density_g_per_cm3": 2.584, "youngs_modulus_gpa": 83.591, "mean_coordination": 4.022, "mean_bond_length_angstrom": 1.818, "formation_energy_ev_per_atom": -2.963, "bulk_modulus_gpa": 59.047, "shear_modulus_gpa": 33.065, "failures": [], "structure_from_the_learned_potential": {"cubic_cell_side_angstrom": 10.603, "positions_angstrom": {"Al": [[2.939, 5.475, 0.735], [9.124, 9.209, 5.505], [6.904, 3.706, 10.205], [6.491, 0.488, 4.649], [1.021, 0.777, 6.779], [10.374, 1.759, 2.782], [0.25, 9.603, 2.091], [3.708, 10.354, 5.762], [0.446, 6.904, 9.73], [7.553, 2.797, 2.806], [5.161, 5.897, 9.326], [0.753, 9.877, 9.558], [2.461, 8.125, 1.294], [4.15, 6.328, 3.533], [8.89, 7.347, 1.579], [3.238, 2.803, 6.438], [1.958, 5.656, 5.584], [1.325, 8.531, 6.941], [7.269, 7.427, 6.611], [6.739, 5.175, 2.476], [10.165, 6.026, 7.124], [0.251, 3.405, 5.475]], "Li": [[10.045, 1.982, 10.369], [2.264, 0.789, 3.674], [4.645, 2.982, 3.208], [8.856, 5.61, 4.447], [10.154, 3.867, 8.895], [4.979, 1.187, 8.38], [0.649, 4.619, 2.715], [7.484, 4.888, 7.413], [8.716, 1.466, 6.198], [8.148, 10.448, 2.687], [4.03, 0.062, 0.211], [6.664, 3.516, 5.273], [8.283, 6.472, 9.338], [5.401, 7.501, 1.166], [6.877, 8.079, 3.57], [4.155, 7.748, 7.158]], "O": [[2.016, 4.146, 1.329], [8.221, 0.086, 4.926], [1.173, 6.8, 6.637], [2.962, 9.046, 6.651], [7.807, 4.352, 3.617], [5.281, 7.576, 9.907], [4.341, 4.991, 10.514], [0.653, 1.981, 1.28], [3.375, 6.662, 1.997], [1.471, 6.013, 3.962], [7.326, 9.24, 9.523], [3.077, 2.091, 2.621], [8.51, 3.032, 9.497], [7.914, 0.782, 7.984], [8.64, 9.043, 7.278], [6.076, 10.057, 3.183], [1.634, 0.491, 8.546], [6.167, 2.462, 9.148], [0.298, 9.868, 6.384], [1.32, 9.539, 0.59], [6.33, 5.832, 6.094], [8.513, 6.468, 7.433], [2.918, 1.777, 0.018], [0.871, 8.357, 8.693], [8.707, 1.641, 2.294], [5.945, 8.221, 7.518], [10.382, 8.059, 4.779], [0.868, 2.818, 9.303], [5.145, 4.979, 3.151], [4.992, 7.85, 3.628], [10.505, 2.042, 6.478], [1.244, 8.202, 2.633], [6.887, 3.73, 1.348], [7.209, 6.784, 1.911], [4.691, 3.715, 6.019], [4.311, 5.827, 7.764], [10.093, 4.927, 5.792], [4.814, 10.114, 9.201], [3.955, 9.193, 1.577], [7.832, 7.977, 5.076], [0.083, 5.568, 8.705], [9.707, 10.402, 9.523], [0.456, 0.238, 3.262], [7.649, 3.069, 6.897], [5.308, 0.376, 5.949], [0.145, 3.112, 3.785], [1.93, 6.834, 0.085], [6.369, 2.098, 3.896], [1.956, 3.927, 5.929], [9.202, 9.024, 2.032], [3.71, 6.055, 5.301], [9.869, 6.377, 2.754], [3.345, 2.414, 8.126], [3.508, 10.018, 4.043], [2.568, 1.192, 5.893], [9.552, 7.103, 0.002], [6.792, 5.223, 9.327]], "Si": [[0.394, 7.184, 3.607], [2.183, 1.999, 9.165], [4.837, 5.305, 6.326], [2.197, 2.512, 1.361], [4.604, 9.343, 3.089], [7.57, 2.327, 8.309], [5.789, 8.872, 9.027], [8.451, 9.962, 8.591]]}}, "structure_relaxed_by_dft": {"cubic_cell_side_angstrom": 10.576, "positions_angstrom": {"Al": [[2.937, 5.46, 0.725], [9.123, 9.191, 5.494], [6.861, 3.691, 10.185], [6.48, 0.492, 4.653], [1.011, 0.78, 6.767], [10.339, 1.75, 2.773], [0.264, 9.591, 2.077], [3.695, 10.324, 5.751], [0.452, 6.883, 9.698], [7.533, 2.79, 2.798], [5.147, 5.87, 9.311], [0.746, 9.849, 9.521], [2.472, 8.115, 1.268], [4.105, 6.316, 3.533], [8.872, 7.324, 1.589], [3.243, 2.79, 6.408], [1.963, 5.631, 5.576], [1.29, 8.499, 6.894], [7.282, 7.429, 6.603], [6.705, 5.161, 2.481], [10.153, 5.995, 7.112], [0.253, 3.4, 5.449]], "Li": [[9.99, 1.943, 10.342], [2.248, 0.804, 3.69], [4.634, 2.994, 3.246], [8.805, 5.657, 4.456], [10.112, 3.852, 8.908], [4.97, 1.171, 8.308], [0.615, 4.629, 2.695], [7.459, 4.886, 7.404], [8.699, 1.472, 6.166], [8.106, 10.407, 2.67], [4.015, 0.076, 0.207], [6.678, 3.547, 5.242], [8.274, 6.444, 9.328], [5.367, 7.476, 1.179], [6.856, 8.052, 3.565], [4.109, 7.697, 7.121]], "O": [[1.992, 4.145, 1.318], [8.205, 0.083, 4.917], [1.188, 6.762, 6.64], [2.927, 9.016, 6.608], [7.786, 4.345, 3.614], [5.238, 7.55, 9.883], [4.341, 4.945, 10.496], [0.652, 1.956, 1.274], [3.393, 6.658, 1.964], [1.533, 6.018, 3.942], [7.28, 9.222, 9.505], [3.069, 2.104, 2.63], [8.473, 3.015, 9.488], [7.883, 0.777, 7.946], [8.58, 8.997, 7.256], [6.074, 10.03, 3.187], [1.635, 0.486, 8.518], [6.133, 2.456, 9.111], [0.255, 9.856, 6.39], [1.326, 9.521, 0.575], [6.336, 5.816, 6.077], [8.507, 6.447, 7.423], [2.92, 1.78, 0.024], [0.843, 8.332, 8.652], [8.679, 1.631, 2.273], [5.919, 8.185, 7.488], [10.415, 8.046, 4.798], [0.858, 2.797, 9.281], [5.116, 4.97, 3.167], [4.959, 7.834, 3.637], [10.478, 2.047, 6.457], [1.261, 8.193, 2.613], [6.854, 3.717, 1.352], [7.191, 6.767, 1.919], [4.698, 3.692, 5.992], [4.306, 5.784, 7.753], [10.097, 4.935, 5.751], [4.769, 10.085, 9.154], [3.957, 9.184, 1.565], [7.858, 7.932, 5.048], [0.092, 5.535, 8.692], [9.673, 10.376, 9.49], [0.452, 0.237, 3.27], [7.644, 3.072, 6.872], [5.296, 0.371, 5.952], [0.138, 3.109, 3.761], [1.94, 6.822, 0.067], [6.357, 2.095, 3.899], [1.963, 3.903, 5.894], [9.195, 9.0, 2.029], [3.712, 6.041, 5.309], [9.867, 6.368, 2.764], [3.338, 2.414, 8.097], [3.501, 10.015, 4.031], [2.558, 1.184, 5.881], [9.54, 7.075, 0.013], [6.782, 5.212, 9.309]], "Si": [[0.43, 7.177, 3.603], [2.184, 1.992, 9.142], [4.844, 5.284, 6.309], [2.189, 2.512, 1.363], [4.595, 9.329, 3.083], [7.545, 2.322, 8.281], [5.748, 8.841, 8.995], [8.41, 9.932, 8.566]]}}, "run_times": ["melt and quench on the learned potential PET-MAD-S 1.6 (with VASP's single points, to correct its pressure), 6 runs (100 to 103 atoms): 6,308 to 7,014 s each on 4 vCPUs (AMD EPYC).", "r²SCAN+rVV10 relaxation in VASP, 6 runs (100 to 103 atoms): 211 to 345 s each on 16 vCPUs (AMD EPYC).", "r²SCAN response to a field in VASP, 4 runs (100 to 103 atoms): 522 to 887 s each on 16 vCPUs (AMD EPYC, Intel Xeon).", "r²SCAN+rVV10 force constants in VASP, 4 runs (100 to 103 atoms): 385 to 610 s each on 16 vCPUs (AMD EPYC, Intel Xeon).", "r²SCAN+rVV10 elastic constants in VASP, 6 runs (100 to 103 atoms): 539 to 919 s each on 16 vCPUs (AMD EPYC, Intel Xeon).", "HSE06 levels in VASP, 4 runs (100 to 103 atoms): 106 to 130 s each on 16 vCPUs (AMD EPYC).", "r²SCAN optical spectrum in VASP, 4 runs (100 to 103 atoms): 313 to 546 s each on 16 vCPUs (AMD EPYC, Intel Xeon)."]}